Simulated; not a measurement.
{"what": "the Al 2p and O 1s XPS lines at a defect", "defect": "a vacancy of O", "place": "3.0 Å into the amorphous Al₂O₃ from interface 1, amorphous ZrO₂ under amorphous Al₂O₃", "stack": "amorphous ZrO₂ on amorphous Al₂O₃", "series": ["XPS lines: the O vacancy in a stack of amorphous ZrO₂ on amorphous Al₂O₃, by its depth at interface 1, amorphous ZrO₂ under amorphous Al₂O₃"], "model": "The clean cell has 250 atoms and is 11.0 × 11.0 Å in the plane. It repeats 12 Å of amorphous ZrO₂ and 11 Å of amorphous Al₂O₃, with no vacuum. The periodic stack has 12 Å of amorphous ZrO₂ and 11 Å of amorphous Al₂O₃, with two abrupt interfaces and no hydrogen. Both glasses were melted and quenched together, with walls to keep their cations from mixing, on the learned potential NEP89, and then annealed on the learned potential PET-MAD, while a restraint kept the layers from polarising along the normal. This one was chosen from 8 that r²SCAN relaxed, by their energies, gaps, built-in fields and odd coordinations. It was made with Hf, of which Zr then replaced all. r²SCAN aged it by keeping whichever of 294 local disturbances lowered it, and relaxed its atoms and its period at a fixed area. The glass rearranged a little on that replacement, with atoms moving by up to 1.3 Å. It is one model of many possible local structures.", "method": "XPS binding energies by ΔSCF in VASP 6.6.1, with plane waves to 420 eV and PAW potentials, in the screened hybrid HSE06, the meta-GGA r²SCAN and the GGA PBEsol, each self-consistent. A binding energy is the total energy with one core electron taken from one atom, less the ground state's, with the atoms held. The valence electrons relax about the hole. The hole is spherical and has no spin, and the other core electrons are frozen, so there are no multiplets, spin–orbit splittings, satellites or widths. The structures were relaxed beforehand in our DFT code's HSE06. The runs have the one k-point (¼, ¼, ¼). The electron leaves the cell, and the hole's periodic images are removed by this study's own solution of Komsa and Pasquarello's model, with the layers' calculated optical permittivities. That leaves a lone hole at its nearest interface, with the thick layer on each side going on for ever, and with any layer of under 8.5 Å between them as it is. No layer has free carriers. The defect has the lowest form that a search found near its site, from starts that were built by rule or proposed by learned potentials. It's named as it was built, and its bonds show what it became. Only a few of the added and near atoms have a hole. Most near ones were picked for a bond to an added atom or for the largest change of their potential in our DFT code, so they aren't typical. Each charge has the spin that a search for lower electronic states found in our DFT code, and keeps it with the hole. Of the charges that stayed at the defect, those given are up to three that HSE06 has lowest as the Fermi level crosses the gap of amorphous ZrO₂, with the one at its top, and the neutral one of a bare O vacancy. None under −4 was tried, and those over +4 only for some impurities and added protons. The defect's own images are removed by that model too, with static permittivities, and its cell is lined up with the clean stack at the far atoms. The PAW files are Al_GW, O and Zr_sv. VASP's warning from BRMIX comes once, as a charged cell's run starts from neutral atoms' densities, and is harmless there. Where mixing didn't settle, a run went on by direct minimisation, and any error from FEXCP is that first try's.", "known_errors": "Against measurements, this study's HSE06 values (r²SCAN's at metals) were off on average by 0.32 eV (28.4%) in 55 shifts of atoms at interfaces or defects (with the right sign in 50 of the 51 of 0.3 eV or more), 0.33 eV (12.1%) in 16 shifts between layers (with the right sign in 16 of the 16 of 0.3 eV or more) and 0.42 eV (42% of a typical shift of 1 eV) in 38 lines counted from another element's or from a metal's Fermi level. Our marks are 25% with nine right signs in ten for each of the first two groups, and 0.5 eV for the third. By those, the first misses. Without GeO₂'s values, whose miss led us to change Ge's PAW file, the first group was 0.29 eV (26.6%) off, and the first misses. 49 more measured values have no calculated one. A measured peak's assignment to a bonding is itself often inferred, and some were measured on another shell, as Ga's and Ge's 3d. Of the shifts in the first two groups, O's 12 were 0.50 eV (32.1%) off. As a test of the frozen core, HSE06's shifts between gas molecules were set against all-electron ΔSCF in PySCF: Al 2p was, on average over 2 shifts, 0.15 eV (12%) off; O 1s was, on average over 15 shifts, 0.02 eV (1%) off. In r²SCAN, a cell of twice the area moved six shifts in three clean stacks by up to 0.04 eV (4% of a shift of 1 eV), and a 4 × 4 mesh of k-points by up to 0.01. A shift between two layers includes this model's interface dipole. Its error can only be judged from the band offsets, which have the functional's own error too. Over this study's defects the size checks average 0.02, 0.03 and 0.07 eV at charges 0, ±1 and ±2 (about 9, 3 and 6% of the initial-state changes), though far-reaching forms have none. At ±3 and ±4, where few have one, the correction for the defect's images averages 0.4 eV (25%). No higher charge has one, so those are the least sure. ", "notes": ["With the defect in charge +2, 10 bonds beyond the defect's own atoms have formed or broken, so the changes include a rearrangement of the stack."], "conventions": "A shift is positive where the binding energy is higher, and counts from a layer's mean line in the clean stack: Al 2p from that of the amorphous Al₂O₃ and O 1s from that of the amorphous ZrO₂. A mean line is that of the layer's regular inner atoms, with their mean initial state and the mean screening of up to three of them. A shift's initial-state part is that of the core's Kohn–Sham level in the ground state, and its final-state part is the rest, which comes from how the hole is screened. Each binding energy is calculated as a difference from the same line in a gas, and put on an absolute scale by the measured Al 2p at 79.33 eV in Al(C₅H₇O₂)₃ (as given in Schaaf, Lawrence Berkeley Laboratory preprint LBL-4176, 1975, on an old scale that is probably about 0.2 eV low) and O 1s at 539.9 eV in H₂O (as given in Huang, J. Chem. Theory Comput., 20, 7990, 2024). A shift uses no measured value. The valence edge of amorphous ZrO₂ is its bulk's, at the layer's middle in the clean stack, in each functional's own bands, and a crystal's includes spin–orbit coupling. Its distance from this cell's last filled level is our DFT code's, with r²SCAN's for PBEsol. A measurement from the Fermi level is higher by that level's height over the edge. An IAO charge is an atom's charge in our DFT code's intrinsic atomic orbitals, in HSE06, without the hole. Atoms keep their numbers in the clean stack. A depth counts from the plane that divides two layers, which an interface's own atoms can lie on either side of. Interface 1 is amorphous ZrO₂ under amorphous Al₂O₃. Interface 2 is amorphous ZrO₂ over amorphous Al₂O₃. Added atoms follow the last. A change is an atom's binding energy with the defect, less its own in the clean stack. Places in Å count from the defect's centre, with z across the layers. In the model of the images the defect is three Gaussian charges of either sign, at that centre and 4 Å above and below it, which add up to its own and are fitted to the far atoms' levels. A size check is what a cell of twice the area, relaxed again, would add to a line's initial-state part, going by the potential at that atom in our DFT code's HSE06. The values don't include it.", "mean_lines_of_the_clean_stack": [{"line": "O 1s", "layer": "amorphous ZrO₂", "inner_atoms": 39, "of_which_a_hole_counts_in_the_mean": 3, "shift_eV": "the zero", "O 1s binding energy from the valence edge of amorphous ZrO₂, eV": {"HSE06": 527.23, "r²SCAN": 527.95, "PBEsol": 528.38}, "standard_deviation_of_their_initial_state_shifts_in_PBEsol_eV": 0.19, "slope_of_the_layer's_initial_state_shifts_along_z_in_PBEsol_eV_per_nm": -0.05, "part of the line that is screening by the other layers, in the continuum model, eV": 0.04}, {"line": "Al 2p", "layer": "amorphous Al₂O₃", "inner_atoms": 23, "of_which_a_hole_counts_in_the_mean": 3, "shift_eV": "the zero", "Al 2p binding energy from the valence edge of amorphous ZrO₂, eV": {"HSE06": 71.8, "r²SCAN": 72.52, "PBEsol": 72.81}, "standard_deviation_of_their_initial_state_shifts_in_PBEsol_eV": 0.24, "slope_of_the_layer's_initial_state_shifts_along_z_in_PBEsol_eV_per_nm": -0.32, "part of the line that is screening by the other layers, in the continuum model, eV": -0.06}, {"line": "O 1s", "layer": "amorphous Al₂O₃", "inner_atoms": 39, "of_which_a_hole_counts_in_the_mean": 3, "shift_eV": {"HSE06": 0.86, "r²SCAN": 0.94, "PBEsol": 0.85}, "O 1s binding energy from the valence edge of amorphous ZrO₂, eV": {"HSE06": 528.09, "r²SCAN": 528.88, "PBEsol": 529.23}, "standard_deviation_of_their_initial_state_shifts_in_PBEsol_eV": 0.44, "slope_of_the_layer's_initial_state_shifts_along_z_in_PBEsol_eV_per_nm": -0.32, "part of the line that is screening by the other layers, in the continuum model, eV": -0.08}], "the_same_atoms_in_the_clean_stack": [{"atom": "Al169", "place": "4.1 Å into the amorphous Al₂O₃ from interface 1", "bonds_angstrom": {"O76": 1.743, "O107": 1.759, "O218": 1.793, "O205": 1.865}, "iao_charge": 1.37, "Al 2p shift, eV": {"HSE06": -0.24, "r²SCAN": -0.27, "PBEsol": -0.24}, "parts_of_PBEsol's_shift_eV": {"initial_state": -0.2, "final_state": -0.04}}, {"atom": "O115", "place": "5.3 Å into the amorphous Al₂O₃ from interface 1", "bonds_angstrom": {"Al165": 1.688, "Al146": 1.734}, "bond_angles_degrees": [153], "iao_charge": -0.94, "O 1s shift, eV": {"HSE06": -0.17, "r²SCAN": -0.07, "PBEsol": -0.12}, "parts_of_PBEsol's_shift_eV": {"initial_state": -1.21, "final_state": 1.09}}, {"atom": "O196", "place": "1.7 Å into the amorphous Al₂O₃ from interface 1", "bonds_angstrom": {"Al168": 1.737, "Al148": 1.852, "Al172": 1.86}, "bond_angles_degrees": [98, 129, 131], "iao_charge": -0.9, "O 1s shift, eV": {"HSE06": 1.17, "r²SCAN": 1.23, "PBEsol": 1.13}, "parts_of_PBEsol's_shift_eV": {"initial_state": -0.03, "final_state": 1.16}}, {"atom": "O178", "place": "1.7 Å into the amorphous Al₂O₃ from interface 1", "bonds_angstrom": {"Al132": 1.841, "Al127": 1.855, "Al155": 1.887, "Zr39": 2.408}, "iao_charge": -0.89, "O 1s shift, eV": {"HSE06": 0.49, "r²SCAN": 0.52, "PBEsol": 0.51}, "parts_of_PBEsol's_shift_eV": {"initial_state": -0.43, "final_state": 0.94}}], "with_the_defect": [{"charge": "+2", "net_spin_moment_mu_B": 0, "Fermi levels at which our DFT code's HSE06 has it lowest of the charges that stayed at the defect, in eV over the valence edge of amorphous ZrO₂ where that layer comes nearest, in a gap of 5.06 eV": [0.0, 4.33], "place": "3.0 Å into the amorphous Al₂O₃ from interface 1", "new_bonds_angstrom": {"Zr9–O237": 2.25, "Zr22–O53": 2.38, "Zr22–O103": 2.49, "O115–Al169": 1.87, "O119–Al146": 2.05, "Al154–O241": 2.08, "Al169–O196": 2.22}, "broken_bonds_angstrom": {"Zr36–O237": 3.18, "Zr38–O46": 2.86, "O86–Al161": 2.77, "Al132–O178": 3.13, "Al137–O241": 2.79}, "atoms_with_a_hole": [{"atom": "Al169", "which": "2.4 Å from the defect's centre", "place": "4.2 Å into the amorphous Al₂O₃ from interface 1", "bonds_angstrom": {"O76": 1.756, "O218": 1.805, "O115": 1.872, "O205": 1.926, "O196": 2.223}, "iao_charge": 1.34, "Al 2p shift, eV": {"HSE06": 0.75, "r²SCAN": 0.72, "PBEsol": 0.67}, "parts_of_PBEsol's_shift_eV": {"initial_state": 0.79, "final_state": -0.12}, "change_eV": {"HSE06": 1.0, "r²SCAN": 1.0, "PBEsol": 0.91}, "parts_of_PBEsol's_change_eV": {"initial_state": 0.99, "final_state": -0.08}}, {"atom": "O115", "which": "4.3 Å from the defect's centre", "place": "4.7 Å into the amorphous Al₂O₃ from interface 1", "bonds_angstrom": {"Al165": 1.753, "Al169": 1.872, "Al146": 1.963}, "bond_angles_degrees": [90, 105, 157], "iao_charge": -0.89, "O 1s shift, eV": {"HSE06": 1.48, "r²SCAN": 1.53, "PBEsol": 1.44}, "parts_of_PBEsol's_shift_eV": {"initial_state": 0.36, "final_state": 1.08}, "change_eV": {"HSE06": 1.64, "r²SCAN": 1.61, "PBEsol": 1.56}, "parts_of_PBEsol's_change_eV": {"initial_state": 1.58, "final_state": -0.02}}, {"atom": "O196", "which": "3.0 Å from the defect's centre", "place": "2.2 Å into the amorphous Al₂O₃ from interface 1", "bonds_angstrom": {"Al168": 1.745, "Al148": 1.855, "Al172": 1.956, "Al169": 2.223}, "iao_charge": -0.86, "O 1s shift, eV": {"HSE06": 2.17, "r²SCAN": 2.21, "PBEsol": 2.09}, "parts_of_PBEsol's_shift_eV": {"initial_state": 1.0, "final_state": 1.09}, "change_eV": {"HSE06": 0.99, "r²SCAN": 0.98, "PBEsol": 0.96}, "parts_of_PBEsol's_change_eV": {"initial_state": 1.03, "final_state": -0.07}}, {"atom": "O178", "which": "1.7 Å from the defect's centre", "place": "1.8 Å into the amorphous Al₂O₃ from interface 1", "bonds_angstrom": {"Al155": 1.74, "Al127": 1.744, "Zr39": 2.497}, "bond_angles_degrees": [91, 123, 143], "iao_charge": -0.92, "O 1s shift, eV": {"HSE06": 0.96, "r²SCAN": 1.0, "PBEsol": 0.93}, "parts_of_PBEsol's_shift_eV": {"initial_state": 0.09, "final_state": 0.84}, "change_eV": {"HSE06": 0.47, "r²SCAN": 0.48, "PBEsol": 0.42}, "parts_of_PBEsol's_change_eV": {"initial_state": 0.52, "final_state": -0.1}}], "near_atoms_angstrom": {"O178": [-1.19, -0.21, -1.18], "Al155": [-1.82, 1.02, -0.13], "Al127": [-0.62, -1.86, -1.22], "Al169": [2.11, -0.03, 1.23], "O208": [1.14, 1.59, -1.48], "O181": [-2.2, 0.06, 1.28], "O205": [1.51, 1.79, 1.06], "Al148": [1.64, -0.03, -2.12], "O81": [1.14, -1.79, -1.71], "O218": [1.91, -1.8, 0.95], "O95": [-1.09, 2.58, 0.35], "O243": [-1.1, -2.58, 0.28], "Al159": [0.63, 2.79, -0.23], "O196": [2.92, -0.34, -0.81], "O76": [1.62, 0.24, 2.9], "Al156": [-0.06, 2.02, -2.73], "Al130": [-2.56, -1.71, 1.48], "O115": [3.88, -0.38, 1.75]}, "PBEsol's initial-state changes of the near atoms' lines, with no hole, eV": {"O178 1s": 0.52, "Al155 2p": 0.58, "Al127 2p": 0.25, "Al169 2p": 0.99, "O208 1s": 0.56, "O181 1s": 0.73, "O205 1s": 0.77, "Al148 2p": 0.18, "O81 1s": 0.82, "O218 1s": 0.27, "O95 1s": 0.89, "O243 1s": 0.73, "Al159 2p": 0.59, "O196 1s": 1.03, "O76 1s": 0.23, "Al156 2p": 0.27, "Al130 2p": 0.43}}, {"charge": "0", "net_spin_moment_mu_B": 0, "Fermi levels at which our DFT code's HSE06 has it lowest of the charges that stayed at the defect, in eV over the valence edge of amorphous ZrO₂ where that layer comes nearest, in a gap of 5.06 eV": [4.34, 5.06], "place": "3.0 Å into the amorphous Al₂O₃ from interface 1", "new_bonds_angstrom": {"Zr9–O237": 2.26}, "broken_bonds_angstrom": {"Zr36–O237": 3.14, "O86–Al161": 2.72}, "atoms_with_a_hole": [{"atom": "Al169", "which": "1.6 Å from the defect's centre", "place": "4.1 Å into the amorphous Al₂O₃ from interface 1", "bonds_angstrom": {"O76": 1.787, "O218": 1.872, "O205": 1.943}, "bond_angles_degrees": [81, 93, 130], "iao_charge": 0.87, "Al 2p shift, eV": {"HSE06": -1.4, "r²SCAN": -1.46, "PBEsol": -1.23}, "parts_of_PBEsol's_shift_eV": {"initial_state": -0.48, "final_state": -0.75}, "change_eV": {"HSE06": -1.15, "r²SCAN": -1.19, "PBEsol": -0.99}, "parts_of_PBEsol's_change_eV": {"initial_state": -0.28, "final_state": -0.71}, "size_check_eV": 0.0}, {"atom": "O115", "which": "5.2 Å from the defect's centre", "place": "5.5 Å into the amorphous Al₂O₃ from interface 1", "bonds_angstrom": {"Al165": 1.715, "Al146": 1.763}, "bond_angles_degrees": [139], "iao_charge": -0.92, "O 1s shift, eV": {"HSE06": 0.3, "r²SCAN": 0.39, "PBEsol": 0.33}, "parts_of_PBEsol's_shift_eV": {"initial_state": -0.75, "final_state": 1.08}, "change_eV": {"HSE06": 0.47, "r²SCAN": 0.46, "PBEsol": 0.45}, "parts_of_PBEsol's_change_eV": {"initial_state": 0.46, "final_state": -0.01}, "size_check_eV": -0.01}, {"atom": "O196", "which": "3.7 Å from the defect's centre", "place": "1.7 Å into the amorphous Al₂O₃ from interface 1", "bonds_angstrom": {"Al168": 1.746, "Al172": 1.858, "Al148": 1.871}, "bond_angles_degrees": [97, 127, 130], "iao_charge": -0.91, "O 1s shift, eV": {"HSE06": 1.14, "r²SCAN": 1.2, "PBEsol": 1.09}, "parts_of_PBEsol's_shift_eV": {"initial_state": -0.02, "final_state": 1.11}, "change_eV": {"HSE06": -0.03, "r²SCAN": -0.03, "PBEsol": -0.04}, "parts_of_PBEsol's_change_eV": {"initial_state": 0.01, "final_state": -0.05}, "size_check_eV": -0.02}, {"atom": "O178", "which": "2.2 Å from the defect's centre", "place": "1.8 Å into the amorphous Al₂O₃ from interface 1", "bonds_angstrom": {"Al127": 1.803, "Al155": 1.898, "Al132": 1.945, "Zr39": 2.487}, "iao_charge": -0.89, "O 1s shift, eV": {"HSE06": 0.53, "r²SCAN": 0.58, "PBEsol": 0.56}, "parts_of_PBEsol's_shift_eV": {"initial_state": -0.08, "final_state": 0.64}, "change_eV": {"HSE06": 0.05, "r²SCAN": 0.06, "PBEsol": 0.06}, "parts_of_PBEsol's_change_eV": {"initial_state": 0.34, "final_state": -0.28}, "size_check_eV": 0.02}], "near_atoms_angstrom": {"Al169": [1.13, 0.19, 1.13], "Al155": [-1.48, 0.93, 0.1], "Al127": [-0.55, -1.72, -1.16], "O178": [-1.79, -0.41, -1.21], "O208": [1.31, 1.63, -1.48], "O81": [1.24, -1.66, -1.6], "O181": [-2.24, 0.01, 1.4], "O218": [2.23, -1.3, 0.88], "O243": [-1.01, -2.58, 0.28], "O205": [1.57, 2.08, 1.09], "Al148": [1.9, 0.01, -2.16], "O95": [-1.02, 2.73, 0.43], "Al159": [0.67, 2.92, -0.22], "O76": [1.62, 0.38, 2.84], "Al156": [0.05, 1.96, -2.71], "O110": [0.47, 0.22, -3.37], "Al130": [-2.56, -1.77, 1.47], "O196": [3.46, -0.58, -1.31], "O115": [4.51, -0.48, 2.53]}, "PBEsol's initial-state changes of the near atoms' lines, with no hole, eV": {"Al169 2p": -0.28, "Al155 2p": 0.06, "Al127 2p": 0.1, "O178 1s": 0.34, "O208 1s": 0.15, "O81 1s": 0.13, "O181 1s": 0.02, "O218 1s": -0.02, "O243 1s": 0.17, "O205 1s": -0.25, "Al148 2p": 0.0, "O95 1s": -0.09, "Al159 2p": -0.08, "O76 1s": -0.15, "Al156 2p": 0.05, "O110 1s": 0.01, "Al130 2p": 0.05}}], "agreement_of_the_functionals_on_the_changes": {"margin": 0.1, "all methods": {"on_each_atom's_sign": {"agree": 6, "disagree": 0, "too_close_to_tell": 2}, "on_each_pair's_order": {"agree": 25, "disagree": 0, "too_close_to_tell": 3}}, "r²SCAN against HSE06": {"on_each_atom's_sign": {"agree": 6, "disagree": 0, "too_close_to_tell": 2}, "on_each_pair's_order": {"agree": 25, "disagree": 0, "too_close_to_tell": 3}, "mean_difference": -0.00875, "mean_absolute_difference_as_percent_of_the_mean_size": 1.9, "mean_absolute_difference_in_changes_between_atoms_as_percent_of_their_mean_size": 2.1}, "PBEsol against HSE06": {"on_each_atom's_sign": {"agree": 6, "disagree": 0, "too_close_to_tell": 2}, "on_each_pair's_order": {"agree": 25, "disagree": 0, "too_close_to_tell": 3}, "mean_difference": -0.0137, "mean_absolute_difference_as_percent_of_the_mean_size": 7.8, "mean_absolute_difference_in_changes_between_atoms_as_percent_of_their_mean_size": 8.5}}, "median minutes for one hole on 32 CPUs, with each functional starting from the last one's orbitals": {"PBEsol": 2.7, "r²SCAN": 3.6, "HSE06": 25.0}, "run_times": ["single points of the ground state in VASP, in PBEsol, then r²SCAN, then HSE06, 3 runs (249 to 250 atoms): 2,434 to 3,308 s each on 32 vCPUs (AMD EPYC, Intel Xeon).", "single points with a core hole in VASP, in PBEsol, then r²SCAN, then HSE06, 21 runs (249 to 250 atoms): 1,366 to 3,693 s each on 32 vCPUs (AMD EPYC, Intel Xeon)."]}